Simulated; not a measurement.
{"formula": "La4AuZn", "space_group": "Pnma", "property": "magnetic ground state among collinear orders", "method": {"name": "r²SCAN", "program": "dft", "known_error": "On metals with no moment on V to Ni or in an f shell in our tests, it told rightly whether a magnet has a net moment or is an antiferromagnet in 4 of 7, gave moments to 7 of 18 that have no magnetic order, and made weak magnets' moments several times too large. Its competing phases and elements may have used any of our builds. Put on one zero, their energies agreed within 0.13 meV per atom in nine of ten, but about one magnetic run in fifty ended in another state."}, "notes": ["The moments are spins alone, and a site's is that within a sphere whose radius is about 0.4 of its atom's shortest bond.", "A label such as La3 counts that element's sites, in the structure's order.", "The values with spin–orbit coupling rest on a further run, with no atom moved and the spins started along c. All the others leave it out."], "caution": "Some of these results are doubtful; see the notes after them.", "structure": {"cell": {"a": 8.252, "b": 4.89, "c": 18.275}, "sites": [["La", "4c", 0.0497, 0.25, 0.0677], ["La", "4c", 0.0351, 0.25, 0.7853], ["La", "4c", 0.1377, 0.25, 0.3405], ["La", "4c", 0.1321, 0.25, 0.5602], ["Au", "4c", 0.2827, 0.25, 0.191], ["Zn", "4c", 0.2453, 0.25, 0.9313]], "relaxed_in": "r²SCAN", "starting_structure": "a calculated one from the Alexandria database"}, "values": {"magnetic_order": "ferromagnetic", "kind_of_order_is_decided_in_this_method": false, "net_moment_μB_per_formula_unit": 0.49, "magnetisation_T": 0.031, "site_moments_μB": {"La3": 0.04, "La4": 0.12}, "spin_polarisation_at_fermi_level_percent": -8, "with_spin_orbit": {"net_spin_moment_μB_per_formula_unit": 0.49}, "without_it_on_the_same_k_points": {"net_spin_moment_μB_per_formula_unit": 0.5}, "list_of_orders": [{"order": "parallel spins", "energy_meV_per_magnetic_atom": 0}, {"order": "no moments", "energy_meV_per_magnetic_atom": 7.8}]}, "ground_state": {"method": "r²SCAN", "program": "dft", "energy_above_hull_meV_per_atom": 41}, "notes_on_the_results": {"notes": ["By their coarse meshes of k-points, the list's energies can be several meV off.", "The polarisation is averaged over about 0.1 eV, and is negative since it favours the minority spin.", "The magnetic order is undecided, since a rougher run with opposed spins, which are slight within the atomic spheres, ended near or below parallel spins and wasn't followed up. The values are for the lowest of the other states. DFT often gives a metal weak moments that the real one lacks, so this one's may not be real.", "No state is clearly lower than this one, of those found from 12 collinear starts. The list's distances and energies, per magnetic atom, are from rougher runs with fewer k-points, on the structure relaxed from parallel spins. With the full k-points, and relaxed only where that promised a gain, the best other state lies 9.7 meV per magnetic atom higher. Most of the moment lies outside the spheres of the atoms that count as magnetic, so these energies aren't couplings between those atoms' spins. One rougher run, whose opposed spins are slight within the atomic spheres, ended 0.7 meV per magnetic atom above parallel spins, and isn't counted among the other states. So parallel spins may lead by less or not at all. The atoms that count as magnetic here are 1/4 of the La."]}}